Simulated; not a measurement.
{"property": "how strain changes a hop's barrier", "host": "zircon-type ZrSiO4", "formula": "ZrSiO4", "defect": "an interstitial Ru", "symbol": "Ru_i", "method": "Plane-wave PAW DFT, in a supercell of 180 sites with one k-point away from Γ, Gaussian smearing of 0.01 eV and no symmetry, at 0 K and without vibrations, dispersion or spin–orbit coupling. The starts are the lowest form and the highest saddle of the lowest path for long-range travel that a search with elastic bands had found in r²SCAN, without strain and with an older build. r²SCAN relaxed the atoms to 0.005 eV/Å without strain, and to 0.01 at each strain of the series. The saddle, to twice those forces, came from a minimum-mode search that tested its curvature and order once but not its ends, and was mostly followed by relaxations across that mode and our own Newton steps along it. HSE06 and PBEsol each moved the atoms again, without strain. Each method has its own lattice and elastic constants, and its cutoff's middle is 570 eV in r²SCAN, 510 eV in HSE06 and 510 eV in PBEsol. Each relaxed cell was searched for lower electronic states, with an open shell's net spin held. A strained one starts from the unstrained structure and magnetic order, so another form may come lower under strain. Dipoles come from the stress less the perfect supercell's, averaged over the defect's own symmetry. Charged formation energies have Kumagai and Oba's correction, with r²SCAN's static permittivity and its slope in the strain. Their dipoles take the band edge's own slope, in place of the program's estimated offset. A barrier is a plain difference of energies.", "known_error": "This kind missed its check against measurements. The main methods missed five measured migration volumes, all small, by 93% of their mean size on average. Only one was in a host with a gap, germanium, where r²SCAN has the right sign but over twice the size. No saddle's anisotropy was checked. A migration volume can depend on the supercell's size, mostly in oxides and Ge. In r²SCAN a larger supercell changed 13 of 77 migration volumes by over 10% and 0.5 Å³, with a median of 19% among those. Ten of them were among the 32 in oxides, and two among the five in Ge.", "definitions": "Strain and stress are positive in tension. The conventional cell's a lies along x and its b in the plane of x and y, and tensors are listed as xx, yy, zz, yz, xz and xy. The elastic dipole is minus the formation energy's slope in the strain, with the atoms' chemical potentials fixed. The relaxation volume is that energy's slope in the pressure, where 1 Å³ is 6.24 meV/GPa. It's the crystal's change of volume at a fixed number of sites. An atom's listed neighbours are only its nearest, and may leave out bonds that are over about a tenth longer. A charged defect's values depend on where its electrons go, and have the Fermi level tied to the valence band's top unless they name the conduction band. Where a strain splits either edge, dipoles and slopes take its mean. The barrier is the saddle's energy over the lowest form's, which needn't lie beside it, and leaves out the defect's formation. The migration dipole is the saddle's less the mean over the lowest form's orientations, and a positive migration volume means that pressure raises the barrier. Under biaxial strain the crystal is a film on the named plane with a free face, and under uniaxial stress a bar along the named direction with free sides, both by linear elasticity. Slopes are for the printed orientation under each equivalent plane or direction. The series takes at each sign the one that lowers the energy most, as if the defect could turn, and does so for the form and the saddle separately, so it gives the easiest copy of this hop, which needn't be enough for long-range travel. The barrier's slopes hold only while a strain splits the lowest form's orientations by less than kT.", "notes": ["By the search, a change of spin on the way could lower the barrier.", "This charge needn't be the stable one at a given Fermi level.", "Without strain, one such path runs only along one line, or any equivalent one, and the search found none as low that spreads further.", "All the methods share a supercell and k-point that needn't have the host's symmetry. Where an unpaired electron has nearly equal orbitals to choose from, that can pick one or turn the dipole.", "In r²SCAN the program doubted the state or energy of the saddle (changed_orbitals).", "In r²SCAN the search for lower electronic states lowered the saddle by 0.23 eV, and the values are for that lower state."], "host_crystal": {"space_group": "I4_1/amd", "a_b_c_Å": {"r²SCAN": [6.623, 6.623, 5.988], "HSE06": [6.616, 6.616, 5.966], "PBEsol": [6.616, 6.616, 5.976]}, "volume_per_atom_Å3": {"r²SCAN": 10.94, "HSE06": 10.88, "PBEsol": 10.9}, "bulk_modulus_GPa": {"r²SCAN": 223, "HSE06": 223, "PBEsol": 217}, "elastic_constants_in_r²SCAN_GPa": {"C11": 417, "C12": 66, "C13": 154, "C33": 480, "C44": 110, "C66": 49}, "band_gap_eV": {"r²SCAN": 5.24, "HSE06": 6.49, "PBEsol": 4.7}, "gap_under_pressure_meV_per_GPa": {"r²SCAN": 27.6, "HSE06": 27.5, "PBEsol": 25.8}}, "lowest_form": {"charge": 2, "net_spin_μB": 0, "structure_in_r²SCAN": {"point_group_within_0.1_Å": "2", "in_words": "One Ru lies between the sites, with 6 O at 2.04 to 2.13 Å, 2 Si at 2.56 to 2.57 Å and 2 Zr at 2.71 to 2.72 Å. The host's other largest moves are O by 0.35 Å, O by 0.34 Å, O by 0.32 Å and O by 0.32 Å.", "nearest_atoms_Å": ["Ru 0.00 0.00 0.00", "O 2.00 -0.32 0.28", "O -2.00 -0.32 -0.28", "O 0.42 1.69 -1.19", "O -0.41 1.69 1.19", "O 0.40 -1.43 -1.52", "O -0.40 -1.43 1.52", "Si -1.83 -1.64 0.74", "Si 1.83 -1.63 -0.74", "Zr -1.79 1.87 -0.81", "Zr 1.79 1.87 0.81"]}, "Bader_charges_and_volumes_in_r²SCAN": "Ru +1.05 e and 12.0 Å³; the perfect host's O -1.52 e and 13.3 Å³; the perfect host's Si +3.32 e and 2.8 Å³; the perfect host's Zr +2.77 e and 9.6 Å³", "elastic_dipole_eV": {"r²SCAN": [20.2, 8.8, 10.4, 0.0, -1.9, 0.0], "HSE06": [19.6, 7.9, 10.9, 0.0, -1.8, 0.0], "PBEsol": [17.7, 7.0, 10.7, 0.0, -2.1, 0.0]}, "relaxation_volume_Å3": {"r²SCAN": 9.8, "HSE06": 9.5, "PBEsol": 8.9}, "relaxation_volume_with_the_Fermi_level_at_the_conduction_band_Å3": {"r²SCAN": 18.6, "HSE06": 18.3, "PBEsol": 17.2}}, "saddle": {"charge": 2, "net_spin_μB": 2, "structure_in_r²SCAN": {"point_group_within_0.04_Å": "2", "in_words": "One Ru lies between the sites, with 2 O at 1.98 Å, 4 O at 2.23 to 2.27 Å, 1 Zr at 2.52 Å and 1 Si at 2.74 Å. The host's other largest moves are Zr by 0.43 Å, O by 0.33 Å and O by 0.32 Å. The largest moments, in μB, are 1.53 on Ru.", "nearest_atoms_Å": ["Ru 0.00 0.00 0.00", "O -1.76 -0.78 -0.47", "O 0.78 1.75 0.47", "O 0.64 -1.89 1.02", "O 1.89 -0.63 -1.02", "O -1.38 0.30 1.77", "O -0.30 1.38 -1.77", "Zr -1.78 1.79 0.00", "Si 1.94 -1.93 0.00"]}, "Bader_charges_and_volumes_in_r²SCAN": "Ru +1.12 e and 12.4 Å³", "elastic_dipole_eV": {"r²SCAN": [26.6, 26.6, 9.1, 2.7, 2.7, 2.1], "HSE06": [27.0, 27.0, 9.5, 2.8, 2.8, 2.2], "PBEsol": [23.6, 23.6, 9.2, 2.7, 2.7, 1.6]}, "relaxation_volume_Å3": {"r²SCAN": 16.4, "HSE06": 16.9, "PBEsol": 15.2}, "relaxation_volume_with_the_Fermi_level_at_the_conduction_band_Å3": {"r²SCAN": 25.3, "HSE06": 25.7, "PBEsol": 23.5}}, "hop": {"largest_moves_between_its_ends": "Ru by (-0.2, 0.3, 0.8) Å", "barrier_eV": {"r²SCAN": 2.07, "HSE06": 2.17, "PBEsol": 2.29}, "migration_dipole_eV": {"r²SCAN": [12.1, 12.1, -1.3, 2.7, 2.7, 2.1], "HSE06": [13.2, 13.2, -1.4, 2.8, 2.8, 2.2], "PBEsol": [11.2, 11.2, -1.5, 2.7, 2.7, 1.6]}, "migration_volume_Å3": {"r²SCAN": 6.7, "HSE06": 7.4, "PBEsol": 6.3}, "slopes_of_the_barrier": {"meV_per_%_of_biaxial_strain": {"(0 0 1)": {"r²SCAN": -250, "HSE06": -273, "PBEsol": -234}}, "meV_per_%_of_strain_under_uniaxial_stress": {"[1 0 0], [0 1 0]": {"r²SCAN": -120, "HSE06": -130, "PBEsol": -111}}}, "classical_rates_with_an_assumed_prefactor_of_1e13_per_s": {"at_400_°C": {"log10_of_hops_per_s": {"r²SCAN": -2.5, "HSE06": -3.2, "PBEsol": -4.1}, "factor_at_1_GPa_of_pressure": {"r²SCAN": 0.49, "HSE06": 0.45, "PBEsol": 0.51}, "range_of_the_methods_in_decades": 1.6}}}, "agreement_of_the_methods": "Each of the defect's volumes and slopes has 3 methods. Of the 7 that aren't close to zero, they agree on every sign, and their range is a median 10% of the largest size.", "series_in_r²SCAN": {"hydrostatic_pressure": {"volume_change_%": [-1.5, 0.0, 1.5], "pressure_GPa": [3.48, 0.0, -3.21], "lowest_form": {"mean_distance_from_Ru_to_its_6_nearest_O_Å": [2.088, 2.093, 2.098]}, "saddle": {"mean_distance_from_Ru_to_its_2_nearest_O_Å": [1.977, 1.976, 1.975]}, "barrier_eV": [2.204, 2.068, 1.926]}, "biaxial_strain_on_(0 0 1)": {"strain_%": [-2.0, -1.0, 0.0, 1.0, 2.0], "stress_GPa": [-8.51, -4.05, 0.0, 3.64, 6.89], "volume_change_per_unit_strain": 1.36, "lowest_form": {"mean_distance_from_Ru_to_its_6_nearest_O_Å": [2.08, 2.086, 2.093, 2.099, 2.106]}, "saddle": {"mean_distance_from_Ru_to_its_2_nearest_O_Å": [1.979, 1.977, 1.976, 1.975, 1.975]}, "barrier_eV": [2.54, 2.311, 2.068, 1.811, 1.539]}, "uniaxial_stress_along_[1 0 0]_unless_another_is_named": {"strain_%": [-1.0, 0.0, 1.0], "stress_GPa": [-3.81, 0.0, 3.53], "volume_change_per_unit_strain": 0.65, "lowest_form": {"direction": ["[0 1 0]", null, "[1 0 0]"], "mean_distance_from_Ru_to_its_6_nearest_O_Å": [2.09, 2.093, 2.096]}, "saddle": {"mean_distance_from_Ru_to_its_2_nearest_O_Å": [1.976, 1.976, 1.976]}, "barrier_eV": [2.238, 2.068, 1.993]}}, "run_times": ["r²SCAN relaxation and search for lower states of the perfect supercell, in the DFT code (180 atoms): 416 s on 8 vCPUs (AMD EPYC).", "r²SCAN relaxation and search for lower states, in the DFT code (181 atoms): 718 s on 8 vCPUs (AMD EPYC 9755).", "r²SCAN relaxations and searches for lower states under strain of the perfect supercell, in the DFT code, 4 runs (180 atoms): 612 to 976 s each on 8 vCPUs (AMD EPYC).", "r²SCAN relaxations and searches for lower states under strain, in the DFT code (181 atoms): 5,141 s on 8 vCPUs (AMD EPYC 9755).", "r²SCAN saddle search and search for lower states, in the DFT code (181 atoms): 6,132 s on 8 vCPUs (AMD EPYC 9755).", "r²SCAN saddle searches and searches for lower states under strain, in the DFT code (181 atoms): 7,074 s on 8 vCPUs (AMD EPYC).", "HSE06 relaxation and search for lower states of the perfect supercell, in the DFT code (180 atoms): 40 s on one H100.", "HSE06 relaxation and search for lower states, in the DFT code (181 atoms): 40 s on one H100.", "HSE06 saddle search and search for lower states, in the DFT code (181 atoms): 245 s on one H100.", "PBEsol relaxation and search for lower states of the perfect supercell, in the DFT code (180 atoms): 130 s on 8 vCPUs (AMD EPYC).", "PBEsol relaxation and search for lower states, in the DFT code (181 atoms): 166 s on 8 vCPUs (AMD EPYC 9755).", "PBEsol saddle search and search for lower states, in the DFT code (181 atoms): 1,684 s on 8 vCPUs (AMD EPYC 9755)."]}